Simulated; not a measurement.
{"formula": "CuNi2Se4", "space_group": "Fd-3m", "property": "plasma frequency and Fermi velocity", "method": {"name": "r²SCAN", "program": "The DFT code and BoltzTraP2 26.3.1", "known_error": "In our tests on 28 metals, its plasma frequencies missed the measured ones by 13% in the median and were mostly too high, most of all in the magnets Fe and FeSn, at 1.7 and 2.6 times the measured."}, "notes": ["BoltzTraP2 interpolated the bands from 84 irreducible k-points. The sums over the Fermi surface are at 300 K, without spin–orbit coupling. The plasma frequency is Drude's, unscreened. All electrons are taken to have one mean free path λ, which isn't calculated. Correlations that make electrons heavier are left out.", "These are the figures of the magnetic order that is given, and can change much with that order.", "The remaining notes are on the crystal's structure and ground state.", "Without a U, r²SCAN can turn an insulating sulfide or selenide with moments into a metal, as r²SCAN did GaV₄S₈ in our tests, though most such metals had no gap in HSE06 either.", "r²SCAN can give a metal moments that are too large, or that the real one lacks, and can choose the wrong order."], "structure": {"origin_choice": 2, "cell": {"a": 10.077}, "sites": [["Cu", "8a", 0.125, 0.125, 0.125], ["Ni", "16d", 0.5, 0.5, 0.5], ["Se", "32e", 0.2607, 0.2607, 0.2607]], "relaxed_in": "r²SCAN", "starting_structure": "a calculated one from the Alexandria database"}, "values": {"plasma_frequency_eV": 2.91, "rms_fermi_velocity_1e5_m_per_s": 3.59, "resistivity_times_mean_free_path_1e-16_ohm_m2": 22.2, "spin_polarisation_of_current_percent": 78}, "ground_state": {"method": "r²SCAN", "program": "dft", "energy_above_hull_meV_per_atom": 0, "magnetic_order": "ferromagnetic"}, "notes_on_the_results": {"notes": ["The mean plasma frequency is 2.74 eV for the majority spin and 0.97 eV for the minority spin, which add in squares. In these sums the two spins have 0.39 and 0.07 states per eV and atom, with root-mean-square velocities of 3.68 and 3.03 × 10⁵ m/s. With one relaxation time, the current's spin polarisation is 78%, in favour of the majority spin."]}, "run_times": {"this_property": ["r²SCAN single point with band energies, 5 runs (14 atoms, 7×7×7 k-mesh, spin-polarised): from 9 s (bands at 35 k-points) to 2.4 min (bands at 320 k-points) on 16 vCPUs, summing to 4.9 min.", "BoltzTraP2, band interpolation and Boltzmann transport, 3 runs (14 atoms, 16 bands): from 5 s (84 irreducible k-points) to 6 s (35 irreducible k-points) on 4 vCPUs (AMD EPYC), summing to 17 s.", "Together these used 80 vCPU-minutes."]}}